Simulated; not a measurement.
{"formula": "Ni5S4", "space_group": "I-42m", "property": "magnetocrystalline anisotropy and orbital moments", "method": {"name": "r²SCAN with spin–orbit coupling, in the projected form, by second variation, summed by tetrahedra, without the spins' canting", "program": "dft", "known_error": "On 20 ferromagnetic metals in our tests, given their measured structures and orders, it had the measured easy direction for 16 and the anisotropy constant within a factor of two for 10, but another order can reverse its sign. r²SCAN has no unique form for spins that can tilt. On 60 random magnets with small cells, in the DFT code but with smearing, older PAW data and coarser k-meshes, the spin–orbit part in its multicollinear form, which we trust less, differed from the projected form's by a median of 21%, and had the other sign for 6."}, "notes": ["The anisotropy is for 0 K, and includes the dipolar energy. We haven't tested the orbital moments against measurements.", "An element's sites are numbered as they come in the structure."], "caution": "Some of these results are doubtful; see the notes after them.", "values": {"anisotropy_constant_MJ_per_m3": 0.042, "anisotropy_energy_meV_per_magnetic_atom": 0.011, "easy_axis": "c", "direction_is_clear_of_the_k_point_error": false, "spin_magnetisation_T": 0.11, "orbital_moments_μB": {"spins along c": {"Ni1": 0.024, "Ni2": 0.019, "Ni3": 0.003}, "spins along a": {"Ni1": 0.018, "Ni2": 0.015, "Ni3": 0.003}}}, "structure": {"cell": {"a": 4.998, "c": 10.398}, "sites": [["Ni", "2a", 0, 0, 0], ["Ni", "4c", 0, 0.5, 0], ["Ni", "4e", 0, 0, 0.2347], ["S", "8i", 0.2349, 0.2349, 0.3724]], "relaxed_in": "r²SCAN", "starting_structure": "a calculated one from the Alexandria database"}, "ground_state": {"method": "r²SCAN", "program": "dft", "energy_above_hull_meV_per_atom": 62, "magnetic_order": "ferromagnetic", "kind_of_order_is_decided_in_this_method": false}, "notes_on_the_results": {"notes": ["Spin–orbit coupling is added to the collinear state by second variation. In r²SCAN the spin moments within atomic spheres are Ni1 0.44, Ni2 0.26, Ni3 0.09 μB.", "The easy axis comes out as c. Spins at right angles to it, along a, cost 0.0114 meV per magnetic atom more, so K = 0.042 MJ/m³, to within about 0.045 from the k-points and how they are summed. K is too near its error, so which direction is easier isn't settled.", "In meV per magnetic atom, the energy along a less that along c is made of +0.0003 from spin–orbit coupling in second variation with smearing, +0.0115 from removing the smearing and −0.0004 from the dipolar fields between the atoms (without a sample's shape). Half the change in each element's spin–orbit energy is Ni +0.0049, S −0.0014. That splits what two elements cause together equally between them, and would add up to the first part if second order were exact. Here the shares add up to +0.0035, which is far from it, so they are at best a rough guide to which element causes the anisotropy.", "Orbital moments are means over a site's atoms, projected on orthogonalised (Löwdin) atomic orbitals, in second variation, and positive where parallel to the atom's spin.", "The anisotropy field 2|K|/M would be 0.93 T and the hardness 2.03, but no field, magnetic hardness or energy product is given as a value, since K's sign isn't settled.", "The elements' parts add up to far more than the first part, as second order isn't enough, so second variation may be far off a self-consistent result.", "The dipolar part is summed over the spin density of the run without spin–orbit coupling. It leaves out each atom's field on itself, taking an atom to be all the points that lie nearest to it.", "In its projected form, r²SCAN sees the spin density only along the direction that is being tested, so a tilt of the spins away from that direction has no exchange field. Symmetry lets the spins cant when they lie along some of these directions. The projected form leaves out the energy of that canting, which can exceed the whole anisotropy, and reverse its sign.", "By the DFT code's own check, second variation's spin–orbit part may be off even in sign, through terms of higher order in the coupling or too coarse a k-mesh.", "The finest k-mesh has 11,664 points. The directions' energies are summed on it by tetrahedra, which have no smearing but converge more slowly with the k-mesh. The density, the spin and orbital moments and the elements' shares have a Gaussian smearing of 0.1 eV. The PAW data and the cutoff, of 528 eV, are the defaults of the DFT code.", "The remaining notes are on the crystal's structure and ground state.", "The magnetic order is undecided, since the lowest states are too close to rank with confidence. DFT often gives a metal weak moments that the real one lacks, so this one's may not be real."]}, "run_times": {"this_property": ["r²SCAN single point (9 atoms, 432 k-points, spin-polarised): 58 s on 4 vCPUs (Intel Xeon).", "NumPy and SciPy, dipolar sum over the spin density: 10 s on 4 vCPUs (Intel Xeon).", "r²SCAN single point with force-theorem magnetic anisotropy, continued from the converged state, 2 runs (9 atoms, 432 k-points, spin-polarised): 6.5 min (3,456-point k-mesh for the non-self-consistent bands) and 22 min (11,664-point k-mesh for the non-self-consistent bands) on 4 vCPUs (Intel Xeon).", "Together these used 2.0 vCPU-hours."]}}